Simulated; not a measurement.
{"formula": "SnGe3O8", "space_group": "Immm", "property": "point defect", "of": {"defect": "interstitial Ge"}, "method": {"name": "HSE06 supercell at one k-point, with the atoms relaxed from where r²SCAN left them after a search in PBEsol, and corrected for its size, with r²SCAN's changes of energy in a larger supercell of 252 atoms", "program": "VASP 6.6.1, with our DFT code for the band gap and the permittivities, and pydefect 0.10.1 for the correction", "known_error": "This sort of defect wasn't checked systematically, but donors' levels deeper than 0.1 eV were 0.3 eV from measured ones on average, and anion vacancies' 0.5 eV; those tests had no larger supercell and no relaxation in the hybrid."}, "notes": ["Charges from +4 to 0 were calculated, in a supercell of 96 atoms whose images lie 10.8 Å apart. There, at one mean-value k-point, away from Γ, VASP relaxed 33 defect structures with PBEsol, and then, with r²SCAN, the best at each charge that the defect held. A relaxation stops, often at its first step in the second functional, once it is predicted to gain under 4 meV more in the first or 8 meV in the second, and that gain is counted. One that runs out of steps may have up to 50 meV left. The size correction (after Kumagai and Oba) uses a static permittivity of 10.8 to 19.6 by axis.", "Only its likeliest places were calculated, so a lower one may have been missed. Only the nearest neighbours are listed, so longer bonds may be left out.", "The remaining notes are on the crystal's structure and ground state.", "The gap of an oxide of Zn, Cd, In or tetravalent Sn in r²SCAN is often half the real one."], "caution": "Some of these results are doubtful; see the notes after them.", "structure": {"cell": {"a": 5.914, "b": 6.322, "c": 6.424}, "sites": [["Sn", "2a", 0, 0, 0], ["Ge", "2b", 0, 0.5, 0.5], ["Ge", "4f", 0.2527, 0.5, 0], ["O", "4i", 0, 0, 0.3144], ["O", "4j", 0.5, 0, 0.3107], ["O", "8n", 0.2667, 0.1998, 0]], "relaxed_in": "r²SCAN", "starting_structure": "an ordered model of a disordered alloy, made by putting other elements into a structure from the Materials Project or the Crystallography Open Database and relaxing it with the learned potential PET-OMat"}, "values": {"host_band_gap_eV": 3.3, "stable_charges": [4, 2, 1, 0], "further_charges_may_be_stable": true, "transition_levels": [{"charges": "+4/+2", "above_valence_band_eV": 2.17, "below_conduction_band_eV": 1.13}, {"charges": "+2/+1", "above_valence_band_eV": 3.23, "below_conduction_band_eV": 0.07, "kind": "shallow donor"}, {"charges": "+1/0", "above_valence_band_eV": 3.28, "below_conduction_band_eV": 0.02, "kind": "shallow donor"}]}, "ground_state": {"method": "r²SCAN", "program": "our DFT code", "energy_above_hull_meV_per_atom": 42, "magnetic_order": "none"}, "notes_on_the_results": {"notes": ["VASP then relaxed the perfect cell and six of the defect's structures in HSE06, on the same lattice. The perfect cell's atoms hardly moved. The valence-band top is the perfect cell's highest level, moved by r²SCAN's step from its k-point to the true top. The gap of 3.30 eV is HSE06's by our DFT code on r²SCAN's structure, plus the 0.02 eV by which relaxing widened it at the cell's k-point. These values leave out spin–orbit coupling, which hardly changes the ground state's gap.", "With r²SCAN, VASP also relaxed the states that are stable or nearly so in a larger supercell, of 252 atoms whose images lie 14.1 Å apart, and corrected them likewise. That changed their energies by −0.10 eV at +4, −0.16 eV at +3 and −0.23 eV at +2. HSE06 wasn't run in that cell, and its energies at those charges are given the same changes.", "As the Fermi level rises through the gap, the defect's charge goes from +4 to +2, then +1, then 0. (+4/+2) lies 2.17 eV above the valence-band top and 1.13 eV below the conduction-band bottom. It takes more than one electron at once (negative U), and there the charge +3 lies 0.56 eV higher. (+2/+1) is shallow: no deeper state of its electron was found, and a hydrogen-like model with a calculated band mass of 0.25 free-electron masses binds it by roughly 0.068 eV. (+1/0) is shallow: no deeper state of its electron was found, and a hydrogen-like model with a calculated band mass of 0.25 free-electron masses binds it by roughly 0.017 eV. No negative state was found to be stable in the gap.", "Counting from the valence-band top, the study from r²SCAN's energies, in HSE06's gap of 3.28 eV on r²SCAN's structure, has (+4/+2) at 2.19 eV; (+2/+1) shallow, about 0.068 eV from the conduction-band bottom by a hydrogen-like model; (+1/0) shallow, about 0.017 eV from the conduction-band bottom by a hydrogen-like model.", "At a charge of +2, it has 4 O at 1.80 to 1.99 Å, and one Ge atom has moved 1.1 Å away from it. At a charge of +4, it has 4 O at 1.73 to 1.80 Å, and one Ge atom has moved 1.6 Å away from it.", "In HSE06 some of the charge is in a band at a charge of +1, so that state is left out.", "The defect's own relaxation in HSE06 gained 0.06 eV at +4, 0.03 eV at +3, 0.03 eV at +2 and 0.02 eV at 0.", "No run was made at a negative charge, since the search stops where PBEsol shows no level of the defect's own for more electrons, so such a state isn't ruled out.", "These further numbers aren't settled. A state at a charge of +1 isn't counted, since some of the charge is in a band. If it is counted, then by HSE06's own states, at +4, +3, +2, +1 and 0, (+2/+1) lies 1.00 eV inside the conduction band. The energy of so spread an electron depends on the cell. At its one k-point, the perfect crystal's lowest empty level lies 1.05 eV above the conduction-band bottom, and the electron gains up to 0.14 eV by exchange with itself.", "A shallow level's depth isn't the hybrid's own, since the model takes its mass and permittivity from the study in r²SCAN. HSE06 often makes so wide a gap too narrow, by a few tenths of an eV or, in the widest, by over 2 eV, so levels may lie further from one edge or both than is given, and one just inside the true gap may be missed."]}, "run_times": {"this_property": ["Our DFT code, r²SCAN single point (12 atoms, 72 k-points): 5 s on 4 vCPUs (Intel Xeon 6975P-C).", "Our DFT code, HSE06 single point (12 atoms, 108 k-points): 17 s on 16 vCPUs (AMD EPYC).", "Our DFT code, r²SCAN single point with band energies (12 atoms, 192 k-points, bands at 4 k-points): 6 s on 4 vCPUs (AMD EPYC 9R45).", "Our DFT code, r²SCAN DFPT Γ-point phonons, permittivity and Born charges with their ground state (12 atoms, 5×5×5 k-mesh, further k-points of its own for the field's response): 95 s on 4 vCPUs (Intel Xeon 6975P-C).", "pydefect, finite-size charge corrections, 40 runs: 2 to 4 s each on 4 vCPUs, summing to 1.7 min.", "Its runs, timed or not, include those on the perfect crystal, and the semilocal search for the defect's structures."]}}